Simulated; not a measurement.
{"property": "migration barrier, by several methods", "host": "BeO", "host_structure": "wurtzite", "defect": "interstitial Cu", "charge": 1, "unpaired_electrons": 0, "definition": "The highest point of the lowest path that was found on which the guest can travel without end in at least one direction, counted from the defect's lowest form (a form is a relaxed local minimum), at a fixed charge and spin. As for diffusion in equilibrium, the path needn't pass through that form, though a guest that starts there has to get out of it first. The guest may take a host atom's site while that atom stays beside it (within 3.3 Å for the lowest form, unless the path has a lower one, and about 4.6 Å on the way, or 0.3 Å more in the larger cell). It leaves out the energy to form the defect, and any trapping at others. That path is r²SCAN's, for travel within the (0 0 1) plane. A rough first look in r²SCAN tried the charges +2, +1 and 0. This one was taken as the lowest of those over part of the gap. It needn't be the stable one at a given Fermi level.", "in_every_method": "The structures are r²SCAN's, in fixed supercells on the host's r²SCAN lattice, and the other methods' values are at those. A method shares the doubts of those that it builds on. There is no zero-point, thermal or spin–orbit term, and the two functionals have no added dispersion term. The values are for supercells with no spin polarisation, and a state with opposite moments on two parts of the defect can be lower. A charged cell has a uniform background, and no correction, which would nearly cancel in a barrier.", "check_against_measurements": "The only measured barriers of interstitials in oxides were of H, Li and He in TiO₂, SnO₂ and In₂O₃. The methods agreed far better with each other than with those. The search can miss a lower form or path, which no later method would mend, and a measured barrier can include trapping or be along a harder direction.", "methods": [{"method": "r²SCAN", "program": "dft", "how": "Plane-wave PAW DFT, on the host's r²SCAN lattice, with the supercell fixed and all atoms free. Forms were relaxed from many starts and joined by climbing-image elastic bands, in r²SCAN at 420 eV, in 144 sites with one mean-value k-point. The search then went on from its low forms and hops in 432 sites with the Γ point. In all it took 86 relaxations and 81 bands in r²SCAN. r²SCAN's barrier is from single points on the deciding structures, at 520 eV with one mean-value k-point. Those runs were made earlier, and aren't among the times below.", "known_error": "It missed 5 measured barriers in oxides by 0.42 eV on average (at worst 1.16 too low).", "barrier_eV": 0.41}, {"method": "HSE06", "program": "dft", "how": "r²SCAN's value, plus the change from r²SCAN to HSE06 in self-consistent single points, in 144 sites at 520 eV with one mean-value k-point.", "known_error": "It missed 5 measured barriers in oxides by 0.44 eV on average (at worst 1.17 too low).", "barrier_eV": 0.39}, {"method": "RPA+ on r²SCAN's orbitals", "program": "dft", "how": "r²SCAN's value, plus the change from r²SCAN to exact exchange with random-phase correlation and a local short-range correction, evaluated once on r²SCAN's orbitals. That is for the whole cell of 144 sites at 500 eV, without the cores' correlation, at the one k-point (½, ½, 0).", "known_error": "It missed 5 measured barriers in oxides by 0.47 eV on average (at worst 1.16 too low). Another k-point moved its change by up to 0.24 eV in a test with a small gap, and by 0.03 or less in four others.", "barrier_eV": 0.47, "each_run_with_its_scf": ["19.3 minutes on 32 vCPUs, with 23 GiB", "18.8 minutes on 32 vCPUs, with 22 GiB"]}, {"method": "RPA+ on HSE06's orbitals", "program": "dft", "how": "HSE06's value, plus the change from HSE06 to exact exchange with random-phase correlation and a local short-range correction, evaluated once on HSE06's orbitals. That is for the whole cell of 144 sites at 500 eV, without the cores' correlation, at the one k-point (½, ½, 0).", "known_error": "It missed 5 measured barriers in oxides by 0.47 eV on average (at worst 1.16 too low). Other k-points moved its change by up to 0.05 eV in five hops in Si and Ge.", "barrier_eV": 0.46, "each_run_with_its_scf": ["21.4 minutes on 32 vCPUs, with 29 GiB", "22.8 minutes on 32 vCPUs, with 29 GiB"]}, {"method": "CCSD(T) embedded in RPA+", "program": "dft", "how": "The value in RPA+ on HSE06's orbitals, plus the change when coupled cluster with singles, doubles and perturbative triples replaces it for 74 electrons on and around 1 Cu, 3 Be and 7 O, in the same cell and at the same k-point. It keeps about 8 to 11 virtual natural orbitals for each occupied one, with an MP2 correction for more. The rest of the crystal stays in RPA+.", "known_error": "It missed 5 measured barriers in oxides by 0.46 eV on average (at worst 1.13 too low). A larger region or more virtual orbitals moved it by up to 0.03 eV in five simple closed-shell hops.", "barrier_eV": 0.45, "each_run_with_its_scf_and_rpa": ["86.1 minutes on 32 vCPUs, with 43 GiB", "90.4 minutes on 32 vCPUs, with 42 GiB"]}], "warnings_in_those_runs": {"correlation_precision": "With these settings, the correlated method runs partly below double precision."}, "structures": {"about": "r²SCAN's places in the smaller cell, in Å, of the atoms near the change, at the minimum and then at the saddle, where like atoms are paired by nearness. The saddle needn't lie beside the minimum, so the arrows needn't show a single hop, and an atom's periodic image may be nearer to the guest than the place that is shown. A star marks CCSD(T)'s region.", "unit_cell_ang": [[2.69, 0.0, 0.0], [-1.345, 2.33, 0.0], [0.0, 0.0, 4.37]], "supercell_ang": [[0.0, 9.319, 0.0], [-8.071, -4.66, 0.0], [0.0, 0.0, 13.109]], "atoms": ["Cu* 0.00 0.00 0.00 → 0.56 0.14 0.04", "Be* 2.03 0.44 -0.70 → 1.99 0.45 -1.44", "O* 3.30 1.22 -1.21 → 3.30 1.24 -1.27", "O* 1.93 -1.13 -1.22 → 1.92 -1.16 -1.30", "O* 0.63 1.27 -1.35 → 0.57 1.32 -1.44", "O* 1.93 0.45 1.00 → 1.94 0.45 1.31", "O* -0.85 0.48 1.49 → -0.81 0.45 1.31", "O* 1.95 0.43 -3.42 → 1.94 0.43 -3.33", "Be* -0.88 0.49 -1.66 → -0.86 0.45 -1.44", "O* -0.80 -1.20 -1.34 → -0.79 -1.16 -1.30", "Be* 0.56 1.29 1.70 → 0.56 1.29 1.77", "Be 3.29 1.22 -2.87 → 3.36 1.27 -2.93", "Be 0.62 -1.99 -0.70 → 0.56 -1.97 -0.69", "Be -0.84 -1.15 1.70 → -0.82 -1.12 1.63", "O 0.56 -1.90 1.00 → 0.56 -1.90 0.99", "Be 1.93 -1.12 -2.88 → 1.92 -1.22 -2.94", "Be 0.68 1.28 -2.97 → 0.56 1.30 -3.05", "Be 1.93 -1.12 1.56 → 1.95 -1.11 1.63", "Be 4.63 0.43 -0.65 → 4.61 0.44 -0.64", "Be 3.27 2.78 -0.65 → 3.26 2.78 -0.65", "Be 3.28 -1.90 -0.65 → 3.27 -1.89 -0.65", "Be 3.27 1.23 1.54 → 3.27 1.23 1.58", "Be 0.57 2.79 -0.66 → 0.56 2.81 -0.66", "O 0.56 2.76 1.00 → 0.56 2.76 1.00", "O -2.18 1.25 -1.30 → -2.17 1.24 -1.27", "Be -2.14 -1.90 -0.66 → -2.14 -1.89 -0.65", "Be -2.19 1.25 1.63 → -2.14 1.23 1.58", "O -2.12 -1.88 1.00 → -2.12 -1.88 0.99", "O 4.61 -1.11 -1.19 → 4.60 -1.11 -1.20", "O 4.61 0.44 0.99 → 4.60 0.45 0.99", "O 1.92 3.54 -1.19 → 1.91 3.55 -1.20", "O 3.26 -1.89 0.99 → 3.25 -1.88 0.99", "O 3.26 2.77 0.99 → 3.26 2.77 0.99", "O 4.61 0.44 -3.38 → 4.62 0.43 -3.40"]}, "run_times": ["r²SCAN single point, in the DFT code, 2 runs (145 atoms): 10 to 11 s each on 16 vCPUs (AMD EPYC).", "HSE06 single point, in the DFT code, 2 runs (145 atoms): 38 to 40 s each on 16 vCPUs (AMD EPYC).", "RPA+ single point on r²SCAN's orbitals, in the DFT code, 2 runs (145 atoms): 1,132 to 1,160 s each on 32 vCPUs (AMD EPYC).", "RPA+ single point on HSE06's orbitals, in the DFT code, 2 runs (145 atoms): 1,287 to 1,371 s each on 32 vCPUs (AMD EPYC).", "CCSD(T) within RPA+ single point on HSE06's orbitals, in the DFT code, 2 runs (145 atoms): 5,167 to 5,424 s each on 32 vCPUs (AMD EPYC)."]}